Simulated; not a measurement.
{"material": "Cr(110) on SnO(001) (litharge structure)", "family": "metal films on ceramics with which they would react", "design": {"metal": "Cr(110)", "substrate": "SnO(001)"}, "interface": "Cr(110) on SnO(001) (litharge structure)", "metal_structure": "bcc", "model": "A clean film on a clean face, at 0 K. It is strained to a common cell with at least six of its atoms to a layer, and never to a smaller one or a multiple of that, even where the two lattices match, so it usually meets the face at many different sites. The work of adhesion is the work to part them, or twice the metal's surface energy if that is less. The contact angle follows from it by the Young–Dupré equation.", "method": "r²SCAN+rVV10 with PAW at 450 eV, in our DFT code. The learned potential PET-MAD searched for the face's reconstruction and the film's placing, and DFT relaxed the lowest that it found, with the ceramic's lower half held and the film's outer layers rigid. There is no dipole correction. Each material's crystal and surface energy, and an insulator's band edges, were calculated once beforehand, and aren't among this design's timed runs.", "check_against_measurements": {"summary": "This method failed its check. On 45 pairs that would react, changes in the work of adhesion were 1.3 J/m² from those of liquid drops, mostly read at second hand, where 0.45 was allowed and predicting none gives 0.94. Under half of the large changes had the right sign. The drops' works were divided by 0.78, for temperature. A real drop lies on the products of its reaction, while this film lies on the unreacted crystal. The angle was not scored, and the height and any barrier are unchecked.", "properties": {}}, "warnings": ["A barrier below about 1 eV may be no barrier at all, since r²SCAN's Fermi level stops near its own conduction edge, which lies up to 0.8 eV below HSE06's.", "This method makes chromium far too magnetic, with 2.4 to 2.8 μB inside test films and a lattice constant of 2.945 Å in our DFT code, and 2.7 μB and 2.950 Å for the crystal in VASP, against a measured 0.62 μB and 2.884 Å (as quoted by Harris-Lee et al. 2021, arXiv:2103.02532). Held nonmagnetic, in cells of other strains, its surface energy was a quarter higher, and its work to part about 0.1 J/m² higher on three oxides and 1.0 higher on one nitride. So its values needn't be real chromium's.", "The pair was screened for reactions by a potential with no spin, which can miss this metal's."], "caution": "Some of these results are doubtful; see the notes after them.", "work_of_adhesion_J_per_m2": 1.74, "work_to_part_J_per_m2": 1.74, "work_to_part_before_sides_relax_J_per_m2": 1.76, "work_to_part_by_PET_MAD_J_per_m2": 1.45, "given_back_as_sides_relax_J_per_m2": {"film": 0.02, "ceramic": 0.01}, "contact_angle_degrees": 116, "metal_surface_energy_J_per_m2": 3.13, "ceramic_surface_energy_mean_of_both_faces_J_per_m2": 0.26, "first_layer_above_highest_ceramic_atom_angstrom": 2.43, "first_layer_to_nearest_ceramic_atom": {"Cr–Sn": {"least_angstrom": 2.58, "mean_angstrom": 2.86, "film_atoms": 12, "film_atoms_near_the_least": 10, "near_means_within_angstrom": 0.35}, "Cr–O": {"least_angstrom": 3.6, "mean_angstrom": 3.74, "film_atoms": 12, "film_atoms_near_the_least": 10, "near_means_within_angstrom": 0.35}}, "in_the_top_angstrom_of_a_cell_of_the_bare_face": "1 Sn", "area_angstrom2": 71.9, "film_principal_strains": [0.0181, -0.0401], "angle_as_laid_between_film_shortest_in_plane_bond_and_face_shortest_repeat_degrees": 7.1, "k_mesh": [3, 3, 1], "electron_barrier_with_HSE06_edges_eV": -0.15, "ceramic_HSE06_gap_on_its_mesh_eV": 0.25, "barrier_range_over_the_middle_atoms_eV": 0.06, "barrier_definition": "The bulk's HSE06 conduction edge, lined up on the electrostatic potential at the slab's middle atoms, less the slab's r²SCAN+rVV10 Fermi level. The range is the span of those atoms' line-ups. That span is between single sites of a thin, relaxed slab, and isn't the mean's error. In 173 test designs the innermost atoms alone moved the mean by at most about 0.25 eV.", "bulk_HSE06_and_r2SCAN_edges_seconds_on_16_CPUs": 43, "crystals": ["SnO is indexed in P4/nmm, with a = 3.793 Å, c = 4.761 Å, as DFT relaxed it. It started from the Crystallography Open Database's entry 1100021, which PET-MAD relaxed first."], "structure_relaxed_by_PET_MAD": {"cell_angstrom": [[3.793, 7.586, 0.0], [-7.586, 3.793, 0.0], [0.0, 0.0, 26.772]], "elements": ["Sn", "Sn", "Sn", "Sn", "Sn", "O", "O", "O", "O", "O", "O", "O", "O", "O", "O", "Sn", "Sn", "Sn", "Sn", "Sn", "Sn", "Sn", "Sn", "Sn", "Sn", "O", "O", "O", "O", "O", "O", "O", "O", "O", "O", "Sn", "Sn", "Sn", "Sn", "Sn", "Cr", "Cr", "Cr", "Cr", "Cr", "Cr", "Cr", "Cr", "Cr", "Cr", "Cr", "Cr", "Cr", "Cr", "Cr", "Cr", "Cr", "Cr", "Cr", "Cr", "Cr", "Cr", "Cr", "Cr", "Cr", "Cr", "Cr", "Cr", "Cr", "Cr", "Cr", "Cr", "Cr", "Cr", "Cr", "Cr", "Cr", "Cr", "Cr", "Cr", "Cr", "Cr", "Cr", "Cr", "Cr", "Cr", "Cr", "Cr"], "positions_angstrom": [[-3.793, 5.689, 5.5], [-3.793, 9.482, 5.5], [-0.0, 1.896, 5.5], [-0.0, 5.689, 5.5], [-0.0, 9.482, 5.5], [-3.793, 3.792, 6.658], [-3.793, 7.585, 6.658], [-3.793, 11.378, 6.658], [-0.0, 3.792, 6.658], [-0.0, 7.585, 6.658], [-1.896, 5.689, 6.658], [-1.896, 9.482, 6.658], [-5.689, 5.689, 6.658], [1.896, 5.689, 6.658], [-1.896, 1.896, 6.658], [-1.896, 3.793, 7.811], [-1.896, 7.586, 7.811], [-5.689, 3.793, 7.811], [1.896, 3.793, 7.811], [1.896, 7.586, 7.811], [-3.807, 5.678, 10.638], [-3.787, 9.477, 10.618], [0.029, 1.894, 10.635], [0.016, 5.683, 10.628], [-3.8, 1.891, 10.628], [-3.808, 3.777, 11.808], [-3.817, 7.572, 11.771], [3.827, 7.588, 11.771], [0.024, 3.796, 11.802], [0.004, 7.58, 11.812], [-1.898, 5.662, 11.773], [-1.901, 9.467, 11.782], [-5.684, 5.684, 11.853], [1.908, 5.694, 11.779], [-1.885, 1.911, 11.768], [-1.89, 3.783, 12.927], [-1.909, 7.568, 12.925], [-5.682, 3.777, 12.945], [1.898, 3.799, 12.942], [1.916, 7.592, 12.922], [-2.748, 10.024, 15.307], [-0.717, 13.868, 15.306], [-5.191, 11.403, 15.384], [-3.342, 15.075, 15.317], [-7.725, 12.631, 15.329], [-5.832, 16.446, 15.321], [-0.43, 11.412, 15.318], [-2.384, 7.496, 15.386], [-3.045, 12.647, 15.306], [-4.812, 8.892, 15.308], [-5.535, 13.844, 15.311], [-7.411, 10.092, 15.331], [-1.729, 11.982, 17.2], [-3.645, 8.191, 17.265], [-4.252, 13.242, 17.262], [-6.163, 9.461, 17.206], [-6.777, 14.525, 17.24], [-8.675, 10.713, 17.253], [-1.404, 9.448, 17.204], [0.476, 13.252, 17.266], [-3.92, 10.719, 17.261], [-2.044, 14.518, 17.202], [-6.474, 11.993, 17.258], [-4.583, 15.764, 17.237], [-2.678, 10.086, 19.189], [-0.781, 13.879, 19.189], [-5.206, 11.35, 19.189], [-3.31, 15.143, 19.189], [-7.735, 12.615, 19.189], [-5.838, 16.408, 19.189], [-0.465, 11.35, 19.189], [-2.361, 7.558, 19.189], [-2.994, 12.615, 19.189], [-4.89, 8.822, 19.189], [-5.522, 13.879, 19.189], [-7.419, 10.086, 19.189], [-1.729, 11.982, 21.272], [-3.626, 8.19, 21.272], [-4.258, 13.247, 21.272], [-6.154, 9.454, 21.272], [-6.786, 14.511, 21.272], [-8.683, 10.718, 21.272], [-1.413, 9.454, 21.272], [0.483, 13.247, 21.272], [-3.942, 10.718, 21.272], [-2.045, 14.511, 21.272], [-6.47, 11.982, 21.272], [-4.574, 15.775, 21.272]]}, "structure_relaxed_by_DFT": {"cell_angstrom": [[3.793, 7.586, 0.0], [-7.586, 3.793, 0.0], [0.0, 0.0, 26.772]], "elements": ["Sn", "Sn", "Sn", "Sn", "Sn", "O", "O", "O", "O", "O", "O", "O", "O", "O", "O", "Sn", "Sn", "Sn", "Sn", "Sn", "Sn", "Sn", "Sn", "Sn", "Sn", "O", "O", "O", "O", "O", "O", "O", "O", "O", "O", "Sn", "Sn", "Sn", "Sn", "Sn", "Cr", "Cr", "Cr", "Cr", "Cr", "Cr", "Cr", "Cr", "Cr", "Cr", "Cr", "Cr", "Cr", "Cr", "Cr", "Cr", "Cr", "Cr", "Cr", "Cr", "Cr", "Cr", "Cr", "Cr", "Cr", "Cr", "Cr", "Cr", "Cr", "Cr", "Cr", "Cr", "Cr", "Cr", "Cr", "Cr", "Cr", "Cr", "Cr", "Cr", "Cr", "Cr", "Cr", "Cr", "Cr", "Cr", "Cr", "Cr"], "positions_angstrom": [[-3.793, 5.689, 5.5], [-3.793, 9.482, 5.5], [-0.0, 1.896, 5.5], [-0.0, 5.689, 5.5], [-0.0, 9.482, 5.5], [-3.793, 3.792, 6.658], [-3.793, 7.585, 6.658], [-3.793, 11.378, 6.658], [-0.0, 3.792, 6.658], [-0.0, 7.585, 6.658], [-1.896, 5.689, 6.658], [-1.896, 9.482, 6.658], [-5.689, 5.689, 6.658], [1.896, 5.689, 6.658], [-1.896, 1.896, 6.658], [-1.896, 3.793, 7.811], [-1.896, 7.586, 7.811], [-5.689, 3.793, 7.811], [1.896, 3.793, 7.811], [1.896, 7.586, 7.811], [-3.789, 5.68, 10.361], [-3.793, 9.48, 10.366], [-0.002, 1.899, 10.363], [0.021, 5.686, 10.378], [-3.813, 1.894, 10.378], [-3.816, 3.788, 11.53], [-3.798, 7.566, 11.502], [3.799, 7.6, 11.505], [0.024, 3.791, 11.53], [0.001, 7.583, 11.545], [-1.891, 5.658, 11.523], [-1.912, 9.478, 11.526], [-5.688, 5.686, 11.523], [1.913, 5.686, 11.526], [-1.9, 1.922, 11.525], [-1.896, 3.79, 12.67], [-1.908, 7.57, 12.687], [-5.693, 3.811, 12.682], [1.903, 3.767, 12.679], [1.907, 7.596, 12.689], [-2.679, 10.066, 15.095], [-0.777, 13.88, 15.067], [-5.2, 11.357, 15.222], [-3.322, 15.137, 15.103], [-7.735, 12.623, 15.08], [-5.833, 16.442, 15.122], [-0.451, 11.365, 15.1], [-2.365, 7.558, 15.223], [-2.996, 12.622, 15.07], [-4.886, 8.849, 15.098], [-5.524, 13.853, 15.117], [-7.417, 10.084, 15.081], [-1.726, 11.99, 17.196], [-3.631, 8.201, 17.213], [-4.252, 13.252, 17.21], [-6.157, 9.456, 17.212], [-6.787, 14.514, 17.201], [-8.677, 10.712, 17.218], [-1.408, 9.46, 17.212], [0.479, 13.249, 17.21], [-3.935, 10.714, 17.213], [-2.047, 14.51, 17.196], [-6.474, 11.997, 17.218], [-4.572, 15.779, 17.202], [-2.677, 10.09, 19.308], [-0.78, 13.883, 19.308], [-5.205, 11.354, 19.308], [-3.309, 15.147, 19.308], [-7.734, 12.618, 19.308], [-5.837, 16.411, 19.308], [-0.464, 11.354, 19.308], [-2.36, 7.561, 19.308], [-2.993, 12.618, 19.308], [-4.889, 8.826, 19.308], [-5.521, 13.883, 19.308], [-7.418, 10.09, 19.308], [-1.728, 11.986, 21.39], [-3.625, 8.193, 21.39], [-4.257, 13.25, 21.39], [-6.153, 9.458, 21.39], [-6.786, 14.515, 21.39], [-8.682, 10.722, 21.39], [-1.412, 9.458, 21.39], [0.484, 13.25, 21.39], [-3.941, 10.722, 21.39], [-2.044, 14.515, 21.39], [-6.469, 11.986, 21.39], [-4.573, 15.779, 21.39]]}, "notes_on_the_results": {"known_limit": "The size of a negative barrier is unsure. Such a value says only that this method finds no barrier, with r²SCAN+rVV10's Fermi level above even HSE06's bulk conduction edge. Electrons can then enter the ceramic and bend its bands over 1 to 3 nm, so the value depends on the depth at which it's read, which here is the middle of a thin slab. On TiO₂ and titanates, and less so on NaTaO₃ and WO₃, a negative value may come more from the line-up than from bending, as it depends on which atoms place the edge. Which atoms place the edge correctly wasn't established.", "warnings": ["With so narrow a gap in HSE06, the slab probably has next to none in r²SCAN, so the barrier means little.", "The ceramic itself would cleave for less than the work of adhesion, at 0.51 J/m².", "By PET-MAD's energies of known phases, these two would react, by 0.03 eV an atom. This is their contact before any new phase has grown."]}, "run_times": ["search of a film's placings with PET-MAD (88 atoms): 58 s on 16 vCPUs (AMD EPYC).", "r²SCAN+rVV10 relaxation of a slab in our DFT code, 7 runs (40 to 88 atoms): 20 to 845 s each on 16 vCPUs (AMD EPYC, Intel Xeon).", "r²SCAN+rVV10 levels of a slab in our DFT code (88 atoms): 140 s on 16 vCPUs (Intel Xeon)."]}